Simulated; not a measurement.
{"material": "InSe on MoSi₂N₄", "family": "stacked monolayers of unlike semiconductors", "design": {"first": "MoSi2N4", "second": "InSe"}, "what": "The band offsets of one monolayer on another. The barrier for an electron is the second sheet's conduction edge less the first's, and for a hole the first's valence edge less the second's. Where a sheet's two faces are of different elements, the one named last faces the other sheet. A polar sheet's free structure may be given either way up. No sheet's stability was tested. Structures are Cartesian, in Å.", "method": "Each free sheet is relaxed in r²SCAN+rVV10 within its structure type, after a rough relaxation in PBEsol. Its band edges against the vacuum are HSE06's, with r²SCAN's shift by spin–orbit coupling. A slightly strained common cell, relaxed in r²SCAN+rVV10, adds the dipole that joining makes. It stands for a twisted or incommensurate stack, on which the spacing and binding depend. The sheets' mixing of states and screening of each other are left out, as are excitons, and an alloy is one ordered cell. All is in VASP, without spin polarisation.", "check_against_measurements": {"summary": "No barrier for electrons was scored against a measurement in this family. Five between dichalcogenides of Mo, W or Pt were missed by 0.07 eV on average (Baranowski 2017, Li 2021, Catanzaro 2023, Zhao 2024, Zhang 2025). The one that was found for another sheet, from MoS₂ into BN, is converted from two measurements for holes that disagree (Xing 2020, Huberich 2026), and the calculation is 1.3 eV under their mean. The barrier for holes failed its check, mostly through doubtful measurements that it missed by up to 2.8 eV, as from WSe₂ into SnS₂ (Zribi 2019). It was 0.4 to 0.5 eV too small into BN from three dichalcogenides (Ulstrup 2019, Sushko 2020, Magorrian 2022), and 0.4 too large from MoSe₂ into PbI₂ (Xiao 2020). From WS₂ into GaS it is 0.97 eV, against 0.58 for stoichiometric GaS and 0.92 for a sulphur-poor film (Lu 2021). The least change below is a guess from those misses. No binding energy was checked.", "properties": {"barrier for electrons": {"bar": "unchecked", "least_change_taken_as_resolved": "0.6 eV"}}, "failed": {"barrier for holes": "an error in a change of 1.12 eV, against a bar of 0.35 and 1.07 for predicting no change, mostly through three doubtful measurements among nine"}}, "caution": "Some of these results are doubtful; see the notes after them.", "first": {"name": "MoSi2N4", "formula": "MoSi2N4", "structure_type": "seven planes, like MoSi₂N₄", "edges_against_the_facing_vacuum_eV": {"r2SCAN": {"valence": -5.444, "conduction": -3.516}, "HSE06": {"valence": -5.892, "conduction": -3.493}, "HSE06_with_spin_orbit_shift": {"valence": -5.893, "conduction": -3.497}}, "edges_in_this_cell's_zone": ["Γ", "K"], "gap_eV": 2.396, "least_direct_gap_eV": 2.538, "vacuum_rise_from_far_to_facing_side_eV": -0.0, "before_relaxing": {"symbols": ["N", "Si", "N", "Mo", "N", "Si", "N"], "cell": [[2.9484, 0.0, 0.0], [-1.4742, 2.553389, 0.0], [0.0, 0.0, 21.283563]], "positions": [[1.4742, 0.85113, 7.0], [0.0, 1.70226, 7.643982], [0.0, 1.70226, 9.463982], [0.0, 0.0, 10.641782], [0.0, 1.70226, 11.819581], [0.0, 1.70226, 13.639581], [1.4742, 0.85113, 14.283563]]}, "relaxed": {"symbols": ["N", "Si", "N", "Mo", "N", "Si", "N"], "cell": [[2.891217, 0.0, 0.0], [-1.445609, 2.503867, 0.0], [0.0, 0.0, 20.957404]], "positions": [[1.445609, 0.834622, 7.0], [0.0, 1.669245, 7.495911], [0.0, 1.669245, 9.231317], [0.0, -0.0, 10.478702], [0.0, 1.669245, 11.726088], [0.0, 1.669245, 13.461494], [1.445609, 0.834622, 13.957404]]}}, "second": {"name": "InSe", "formula": "InSe", "structure_type": "like GaSe, with pairs of bonded cations", "edges_against_the_facing_vacuum_eV": {"r2SCAN": {"valence": -6.247, "conduction": -4.191}, "HSE06": {"valence": -6.51, "conduction": -4.098}, "HSE06_with_spin_orbit_shift": {"valence": -6.481, "conduction": -4.092}}, "edges_in_this_cell's_zone": ["0.26 Å⁻¹ from Γ", "Γ"], "gap_eV": 2.388, "least_direct_gap_eV": 2.426, "vacuum_rise_from_far_to_facing_side_eV": 0.0, "before_relaxing": {"symbols": ["Se", "In", "In", "Se"], "cell": [[4.0348, 0.0, 0.0], [-2.0174, 3.494239, 0.0], [0.0, 0.0, 19.238218]], "positions": [[0.0, 2.329493, 7.0], [0.0, 0.0, 8.199109], [0.0, 0.0, 11.039109], [0.0, 2.329493, 12.238218]]}, "relaxed": {"symbols": ["Se", "In", "In", "Se"], "cell": [[4.011502, 0.0, 0.0], [-2.005751, 3.474063, 0.0], [0.0, 0.0, 19.338105]], "positions": [[-0.0, 2.316042, 7.0], [-0.0, 0.0, 8.276036], [-0.0, 0.0, 11.062069], [-0.0, 2.316042, 12.338105]]}}, "alignment": "type II, with electrons in InSe and holes in MoSi₂N₄, 1.92 eV apart", "barriers_from_first_into_second_eV": {"electron": -0.477, "hole": 0.469}, "stack": {"principal_strains": [[0.0091, 0.0091], [-0.0089, -0.0089]], "spacing_A": 3.382, "rigid_binding_meV_per_A2": 15.45, "rise_of_second_sheet_by_the_dipole_eV": 0.119, "before_relaxing": {"symbols": ["N", "Si", "N", "Mo", "N", "Si", "N", "N", "Si", "N", "Mo", "N", "Si", "N", "N", "Si", "N", "Mo", "N", "Si", "N", "N", "Si", "N", "Mo", "N", "Si", "N", "N", "Si", "N", "Mo", "N", "Si", "N", "N", "Si", "N", "Mo", "N", "Si", "N", "N", "Si", "N", "Mo", "N", "Si", "N", "N", "Si", "N", "Mo", "N", "Si", "N", "N", "Si", "N", "Mo", "N", "Si", "N", "N", "Si", "N", "Mo", "N", "Si", "N", "N", "Si", "N", "Mo", "N", "Si", "N", "N", "Si", "N", "Mo", "N", "Si", "N", "N", "Si", "N", "Mo", "N", "Si", "N", "Se", "In", "In", "Se", "Se", "In", "In", "Se", "Se", "In", "In", "Se", "Se", "In", "In", "Se", "Se", "In", "In", "Se", "Se", "In", "In", "Se", "Se", "In", "In", "Se"], "cell": [[10.519359, 0.0, 0.0], [-5.259678, 9.110031, 0.0], [0.0, 0.0, 29.427509]], "positions": [[-2.832135, 6.774125, 7.0], [-1.213771, 7.241306, 7.495911], [-1.213771, 7.241306, 9.231317], [-2.427543, 8.40926, 10.478702], [-1.213771, 7.241306, 11.726088], [-1.213771, 7.241306, 13.461494], [-2.832135, 6.774125, 13.957404], [0.0, 6.073354, 7.0], [1.618364, 6.540535, 7.495911], [1.618364, 6.540535, 9.231317], [0.404592, 7.708488, 10.478702], [1.618364, 6.540535, 11.726088], [1.618364, 6.540535, 13.461494], [0.0, 6.073354, 13.957404], [2.832135, 5.372582, 7.0], [4.450499, 5.839763, 7.495911], [4.450499, 5.839763, 9.231317], [3.236727, 7.007716, 10.478702], [4.450499, 5.839763, 11.726088], [4.450499, 5.839763, 13.461494], [2.832135, 5.372582, 13.957404], [5.66427, 4.671811, 7.0], [7.282634, 5.138991, 7.495911], [7.282634, 5.138991, 9.231317], [6.068862, 6.306945, 10.478702], [7.282634, 5.138991, 11.726088], [7.282634, 5.138991, 13.461494], [5.66427, 4.671811, 13.957404], [-2.022954, 3.971039, 7.0], [-0.40459, 4.43822, 7.495911], [-0.40459, 4.43822, 9.231317], [-1.618362, 5.606173, 10.478702], [-0.40459, 4.43822, 11.726088], [-0.40459, 4.43822, 13.461494], [-2.022954, 3.971039, 13.957404], [0.809181, 3.270267, 7.0], [2.427545, 3.737448, 7.495911], [2.427545, 3.737448, 9.231317], [1.213773, 4.905401, 10.478702], [2.427545, 3.737448, 11.726088], [2.427545, 3.737448, 13.461494], [0.809181, 3.270267, 13.957404], [3.641316, 2.569496, 7.0], [5.25968, 3.036677, 7.495911], [5.25968, 3.036677, 9.231317], [4.045908, 4.20463, 10.478702], [5.25968, 3.036677, 11.726088], [5.25968, 3.036677, 13.461494], [3.641316, 2.569496, 13.957404], [6.473451, 1.868724, 7.0], [8.091815, 2.335905, 7.495911], [8.091815, 2.335905, 9.231317], [6.878043, 3.503858, 10.478702], [8.091815, 2.335905, 11.726088], [8.091815, 2.335905, 13.461494], [6.473451, 1.868724, 13.957404], [9.305586, 1.167952, 7.0], [0.404591, 1.635133, 7.495911], [0.404591, 1.635133, 9.231317], [-0.809181, 2.803087, 10.478702], [0.404591, 1.635133, 11.726088], [0.404591, 1.635133, 13.461494], [9.305586, 1.167952, 13.957404], [1.618362, 0.467181, 7.0], [3.236726, 0.934362, 7.495911], [3.236726, 0.934362, 9.231317], [2.022954, 2.102315, 10.478702], [3.236726, 0.934362, 11.726088], [3.236726, 0.934362, 13.461494], [1.618362, 0.467181, 13.957404], [-0.809181, 8.87644, 7.0], [6.068861, 0.23359, 7.495911], [6.068861, 0.23359, 9.231317], [4.855089, 1.401543, 10.478702], [6.068861, 0.23359, 11.726088], [6.068861, 0.23359, 13.461494], [-0.809181, 8.87644, 13.957404], [2.022954, 8.175669, 7.0], [3.641318, 8.64285, 7.495911], [3.641318, 8.64285, 9.231317], [7.687224, 0.700772, 10.478702], [3.641318, 8.64285, 11.726088], [3.641318, 8.64285, 13.461494], [2.022954, 8.175669, 13.957404], [4.855089, 7.474897, 7.0], [-4.045906, 7.942078, 7.495911], [-4.045906, 7.942078, 9.231317], [0.0, 0.0, 10.478702], [-4.045906, 7.942078, 11.726088], [-4.045906, 7.942078, 13.461494], [4.855089, 7.474897, 13.957404], [6.321062, 1.037622, 22.427509], [7.823828, 2.772866, 21.151473], [7.823828, 2.772866, 18.36544], [6.321062, 1.037622, 17.089404], [3.315532, 3.640488, 22.427509], [4.818297, 5.375732, 21.151473], [4.818297, 5.375732, 18.36544], [3.315532, 3.640488, 17.089404], [-2.69553, 8.84622, 22.427509], [4.066914, 1.471433, 21.151473], [4.066914, 1.471433, 18.36544], [-2.69553, 8.84622, 17.089404], [0.310001, 6.243354, 22.427509], [1.812767, 7.978598, 21.151473], [1.812767, 7.978598, 18.36544], [0.310001, 6.243354, 17.089404], [-0.441382, 2.339055, 22.427509], [1.061383, 4.074299, 21.151473], [1.061383, 4.074299, 18.36544], [-0.441382, 2.339055, 17.089404], [4.066915, 7.544787, 22.427509], [0.31, 0.17, 21.151473], [0.31, 0.17, 18.36544], [4.066915, 7.544787, 17.089404], [7.072446, 4.941921, 22.427509], [-1.944147, 6.677165, 21.151473], [-1.944147, 6.677165, 18.36544], [7.072446, 4.941921, 17.089404]]}, "relaxed": {"symbols": ["N", "Si", "N", "Mo", "N", "Si", "N", "N", "Si", "N", "Mo", "N", "Si", "N", "N", "Si", "N", "Mo", "N", "Si", "N", "N", "Si", "N", "Mo", "N", "Si", "N", "N", "Si", "N", "Mo", "N", "Si", "N", "N", "Si", "N", "Mo", "N", "Si", "N", "N", "Si", "N", "Mo", "N", "Si", "N", "N", "Si", "N", "Mo", "N", "Si", "N", "N", "Si", "N", "Mo", "N", "Si", "N", "N", "Si", "N", "Mo", "N", "Si", "N", "N", "Si", "N", "Mo", "N", "Si", "N", "N", "Si", "N", "Mo", "N", "Si", "N", "N", "Si", "N", "Mo", "N", "Si", "N", "Se", "In", "In", "Se", "Se", "In", "In", "Se", "Se", "In", "In", "Se", "Se", "In", "In", "Se", "Se", "In", "In", "Se", "Se", "In", "In", "Se", "Se", "In", "In", "Se"], "cell": [[10.519359, 0.0, 0.0], [-5.259678, 9.110031, 0.0], [0.0, 0.0, 29.677181]], "positions": [[-2.831862, 6.774136, 7.0004], [-1.213579, 7.240769, 7.487147], [-1.213582, 7.241191, 9.224549], [-2.427304, 8.409394, 10.46608], [-1.214591, 7.242425, 11.707678], [-1.213896, 7.241052, 13.445084], [-2.831195, 6.774873, 13.934937], [0.000204, 6.073347, 7.000247], [1.618246, 6.540791, 7.487274], [1.618611, 6.54061, 9.224616], [0.40481, 7.70869, 10.467174], [1.619567, 6.541089, 11.708151], [1.61791, 6.541106, 13.445919], [-0.001358, 6.072538, 13.921243], [2.831893, 5.372382, 7.000154], [4.44982, 5.83932, 7.487178], [4.451, 5.839603, 9.22489], [3.237016, 7.007717, 10.466659], [4.450354, 5.83908, 11.70767], [4.449655, 5.839604, 13.445392], [2.831604, 5.37389, 13.934986], [5.664138, 4.671881, 7.000089], [7.28258, 5.13913, 7.486727], [7.282834, 5.138885, 9.224768], [6.069316, 6.306593, 10.467355], [7.28281, 5.138852, 11.711026], [7.28235, 5.138884, 13.450831], [5.661404, 4.671447, 13.93257], [-2.022706, 3.971476, 7.000135], [-0.403885, 4.438339, 7.487213], [-0.404338, 4.438234, 9.224517], [-1.618447, 5.606029, 10.46736], [-0.404619, 4.436749, 11.70725], [-0.403717, 4.437884, 13.444481], [-2.02124, 3.970602, 13.934305], [0.809263, 3.270247, 7.000402], [2.427706, 3.7371, 7.486679], [2.427757, 3.737401, 9.224588], [1.214231, 4.905382, 10.467204], [2.428277, 3.737909, 11.70972], [2.428531, 3.737278, 13.448729], [0.810369, 3.271796, 13.933485], [3.64157, 2.569095, 7.000059], [5.259879, 3.036619, 7.486526], [5.259925, 3.036606, 9.224436], [4.045906, 4.204575, 10.466542], [5.25947, 3.037228, 11.706967], [5.259546, 3.036766, 13.444448], [3.642815, 2.5662, 13.92934], [6.473904, 1.868881, 7.0], [8.092087, 2.33686, 7.487157], [8.09169, 2.335822, 9.224881], [6.878313, 3.504132, 10.467117], [8.092753, 2.336146, 11.70758], [8.092381, 2.336884, 13.445124], [6.474647, 1.872265, 13.925962], [9.305736, 1.168246, 7.000936], [0.405078, 1.635303, 7.487414], [0.405047, 1.635233, 9.224966], [-0.80896, 2.802962, 10.466166], [0.404149, 1.636184, 11.70875], [0.40418, 1.636201, 13.446992], [9.304251, 1.166482, 13.931312], [1.618839, 0.467019, 7.000903], [3.237727, 0.93378, 7.487181], [3.236964, 0.934739, 9.224971], [2.023275, 2.102542, 10.467561], [3.236968, 0.933449, 11.708247], [3.237389, 0.932934, 13.446299], [1.616785, 0.468576, 13.929456], [-0.808629, 8.876092, 7.000125], [6.069326, 0.233696, 7.486674], [6.068992, 0.233633, 9.224596], [4.855406, 1.401386, 10.467096], [6.069131, 0.233266, 11.709809], [6.06966, 0.234266, 13.448783], [-0.80808, 8.875604, 13.935149], [2.023191, 8.175526, 7.000402], [3.641222, 8.642995, 7.487386], [3.641318, 8.642921, 9.224896], [7.687132, 0.700755, 10.467127], [3.640567, 8.642461, 11.708379], [3.641343, 8.642058, 13.446486], [2.022921, 8.175113, 13.936384], [4.855, 7.474672, 7.000835], [-4.045722, 7.941688, 7.487349], [-4.045735, 7.941802, 9.224852], [0.000161, 6.7e-05, 10.467308], [-4.044206, 7.942014, 11.70744], [-4.044816, 7.941947, 13.444895], [4.857916, 7.474305, 13.924754], [6.320618, 1.037924, 22.676899], [7.822954, 2.772639, 21.383186], [7.823079, 2.772745, 18.605247], [6.319903, 1.033888, 17.314141], [3.315322, 3.640487, 22.676737], [4.817752, 5.375825, 21.383155], [4.816655, 5.375938, 18.605938], [3.314266, 3.642416, 17.312313], [-2.695837, 8.846191, 22.676627], [4.066283, 1.471498, 21.383105], [4.06546, 1.471107, 18.605848], [-2.69479, 8.844608, 17.311388], [0.309547, 6.243053, 22.677181], [1.812002, 7.978524, 21.382769], [1.811582, 7.9786, 18.609533], [0.311978, 6.244954, 17.317672], [-0.441894, 2.33875, 22.676617], [1.060721, 4.074451, 21.382893], [1.060358, 4.07431, 18.607282], [-0.441092, 2.340565, 17.310853], [4.066957, 7.544618, 22.676898], [0.309298, 0.169795, 21.383058], [0.308813, 0.170173, 18.605406], [4.061943, 7.546067, 17.314474], [7.07214, 4.941622, 22.676745], [-1.944522, 6.676895, 21.383056], [-1.945226, 6.677491, 18.606983], [7.072855, 4.942939, 17.310968]]}}, "notes_on_the_results": {"warnings": ["One barrier is too near zero for this method to settle the type of alignment."]}, "run_times": ["r²SCAN+rVV10 relaxation of a free sheet in VASP, on 11×11 k-points (7 atoms): 274 s on 16 vCPUs (AMD EPYC).", "r²SCAN and HSE06 bands of a free sheet in VASP, on 18×18 k-points (7 atoms): 652 s on 16 vCPUs (AMD EPYC).", "r²SCAN bands of a free sheet with spin–orbit coupling in VASP, on 36×36 k-points (7 atoms): 865 s on 16 vCPUs (AMD EPYC).", "r²SCAN+rVV10 relaxation of a free sheet in VASP, on 8×8 k-points (4 atoms): 367 s on 16 vCPUs (AMD EPYC).", "r²SCAN and HSE06 bands of a free sheet in VASP, on 12×12 k-points (4 atoms): 353 s on 16 vCPUs (AMD EPYC).", "r²SCAN bands of a free sheet with spin–orbit coupling in VASP, on 24×24 k-points (4 atoms): 667 s on 16 vCPUs (AMD EPYC).", "r²SCAN+rVV10 search for the stack's spacing in VASP, on 2×2 k-points (119 atoms): 1,608 s on 60 vCPUs (AMD EPYC).", "r²SCAN+rVV10 relaxation of the stack in VASP, on 2×2 k-points (119 atoms): 2,015 s on 60 vCPUs (AMD EPYC).", "r²SCAN+rVV10 energy and dipole of the stack in VASP, on 2×2 k-points (119 atoms): 2,561 s on 60 vCPUs (AMD EPYC).", "r²SCAN+rVV10 energy and dipole of the stack's lower sheet in VASP, on 2×2 k-points (91 atoms): 848 s on 60 vCPUs (AMD EPYC).", "r²SCAN+rVV10 energy and dipole of the stack's upper sheet in VASP, on 2×2 k-points (28 atoms): 302 s on 60 vCPUs (AMD EPYC)."]}